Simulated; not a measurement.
{"step": "CH2OH* → CH2* + OH*", "face": "PtSi(011)", "about": "Part of a network of reactions for the thermal atomic layer deposition of PtSi on itself. The slab was cut from the crystal at rev-vdW-DF2's lattice (a = 5.657, b = 3.626, c = 5.967 Å), and is 8.2 Å thick, with its lowest 50% of atoms held and Si outermost. In rev-vdW-DF2 it had the lowest surface energy of 37 endings of 9 low-index faces that aren't polar, each in its smallest cell, at chemical potentials midway between those of the film's equilibria with its two neighbouring solids. In rev-vdW-DF2's tests of this slab with Cl, CO and an adatom, a finer k-mesh than the energies' moved an energy of adsorption by up to 0.02 eV (1.4%), and more held layers by 0.11 eV (9.7%), where the percentages are of those energies' mean size.", "method": "Plane-wave PAW DFT in our DFT code. rev-vdW-DF2 made the structures and vibrations, from starts that learned potentials proposed, and r²SCAN+rVV10, optB88-vdW and RPBE are single points on those structures. optB88-vdW is close kin to rev-vdW-DF2, so their agreement shows little, and RPBE has no dispersion, so it binds large fragments too weakly. A star marks what is adsorbed. Each fragment is alone in its cell on a clean face, where a film that grows is crowded and rough. Energies are electronic, with no zero-point energy unless they say so. The slab is Pt48Si48, with its lowest 48 atoms held, in a cell of 1.58 nm² by 25 Å, with a dipole correction. Its k-mesh is 2×2 shifted for structures and 2×2 shifted for energies, which are extrapolated from a Gaussian smearing of 0.2 eV. Each energy had a search for lower electronic states. rev-vdW-DF2's also tested for a magnet, and the other methods have spin only where it found one. Wavenumbers are with the slab held still, so by the reduced mass the stretch of a bond to one of its atoms is too low, by up to about half where that atom is much the lighter. Reactants and products are each at their lowest found, and apart, from runs that aren't among those timed here. Atoms count as bonded within 1.22 times the sum of their covalent radii plus 0.1 Å, and hollows of different stacking aren't told apart.", "search": "The learned potential PET-MAD began 18 scans and 40 guesses with the bonds half made, and refined the lowest, which it also tried at 24 other places. Another learned potential climbed from 32 copies of the lowest tops. DFT tried 2 of the lowest paths, and a lower one may exist. Moves between sites and conformers are taken to be faster than the step. One calculator jumped between all these structures, which is the likely cause of any warning on its trajectory's energy.", "known_errors": ["Against 15 barriers of small molecules on Ru, Rh, Ir and NiAl, derived from measurements (three are those of functionals that match molecular beams, one of them RPBE), the mean absolute error was 0.41 eV (46% of the mean size) in rev-vdW-DF2, 0.50 (55%) in r²SCAN+rVV10, 0.35 (39%) in optB88-vdW and 0.16 (18%) in RPBE. On average rev-vdW-DF2 put the 7 from the gas 0.56 eV (77%) too low, the 5 splittings on the surface 0.29 eV (31%) too low and the 3 recombinations 0.28 eV (22%) too high. In rev-vdW-DF2, 29 differences between them of over 0.2 eV (0.87 on average) were 58% off, and 86% had the right sign. So rev-vdW-DF2 missed our pass mark (0.2 eV and 25%, with differences under 50% off and 85% right in sign). RPBE met it. Trends between faces are barely tested. No measured case had a halogen, a precursor or a large ligand, or was on Mo or a silicide.", "A random 162 steps were searched again on PET-MAD alone, about three times as hard and from another seed. In rev-vdW-DF2 its top was over 0.1 eV lower (about 14% of a typical barrier) in 24, and that much higher in 11. Only 10 of the lower ones were converged saddles that lead to the products, and those were at most 0.5 eV lower.", "As a test of the program alone, VASP made r²SCAN+rVV10 single points on the same structures for 1099 steps of smaller fragments without spin. Its barriers differed from our DFT code's by a mean 0.004 eV (0.6% of their mean size), and by at most 0.03."], "outcome": "The top is a saddle that was converged on DFT's forces, with a negative curvature along its mode. DFT relaxations from its two sides gave the structures before and after it. Those could stop at 0.05 eV/Å, so either may be a shelf and no true minimum.", "top_above_the_reactants_eV": {"rev-vdW-DF2": 0.62, "r²SCAN+rVV10": 0.61, "optB88-vdW": 0.61, "RPBE": 0.72, "range": "0.11 eV, 17% of their mean size (0.01 eV without RPBE)"}, "reaction_energy_eV": {"rev-vdW-DF2": -1.05, "r²SCAN+rVV10": -1.25, "optB88-vdW": -1.05, "RPBE": -0.94, "range": "0.31 eV, 29% of their mean size (0.20 eV without RPBE)", "signs": "agree"}, "rates": {"about": "By transition-state theory, at kT/h over the highest in free energy of the top and the two sides, with no tunnelling, diffusion or count of equivalent paths. Where two fragments meet, a constant is per site, and is to be multiplied by both coverages. The adsorbate's atoms vibrate harmonically on a rigid slab, with imaginary modes and those under 50 cm⁻¹ raised to that, which understates the entropy of what is loosely bound.", "°C": [200, 300, 400], "forward": {"rev-vdW-DF2_zero_point_change_to_the_top_eV": -0.07, "rev-vdW-DF2_prefactor_over_the_top_at_300_°C_per_s": "1.4e+12", "log10_rate_constant_per_s": {"rev-vdW-DF2": [6.2, 7.3, 8.0], "r²SCAN+rVV10": [6.4, 7.4, 8.1], "optB88-vdW": [6.3, 7.4, 8.1], "RPBE": [5.1, 6.4, 7.3], "range": [1.3, 1.0, 0.8], "range_without_RPBE": [0.2, 0.1, 0.1]}}, "backward": {"rev-vdW-DF2_zero_point_change_to_the_top_eV": 0.01, "rev-vdW-DF2_prefactor_over_the_top_at_300_°C_per_s": "2.8e+12", "log10_rate_constant_per_s": {"rev-vdW-DF2": [-5.4, -2.3, -0.1], "r²SCAN+rVV10": [-7.5, -4.0, -1.6], "optB88-vdW": [-5.3, -2.2, 0.0], "RPBE": [-5.4, -2.3, -0.1], "range": [2.2, 1.8, 1.6], "range_without_RPBE": [2.2, 1.8, 1.6]}}}, "in_rev-vdW-DF2": {"apart": {"CH2OH*": "C to 1 Si", "CH2*": "C to 1 Pt and 1 Si", "OH*": "O to 1 Si"}, "along_the_path": {"before": {"eV_against_the_top_on_the_structures_mesh": -0.61, "parting_C1–O4_Å": 1.42, "bonded": "C to 1 Si"}, "top": {"eV_against_the_top_on_the_structures_mesh": 0.0, "parting_C1–O4_Å": 1.86, "bonded": "C to 1 Si; O to 1 Si"}, "after": {"eV_against_the_top_on_the_structures_mesh": -1.35, "parting_C1–O4_Å": 3.54, "bonded": "C to 1 Si; O to 1 Si"}}, "at_the_top": {"bonds_to_the_slab_Å": {"C1–Si(s)": [1.89], "O4–Si(s)": [1.82]}, "own_bonds_Å": {"C1–H2": 1.09, "C1–H3": 1.09, "O4–H5": 0.98}, "bader_charge_e": -0.97, "bader_charges_e": {"C1": -0.51, "H2": 0.07, "H3": 0.08, "O4": -1.17, "H5": 0.56}, "work_function_eV": {"clean": 5.07, "with_it": 4.47}, "largest_move_of_a_slab_atom_Å": 0.21, "wavenumbers_cm-1": "452i 114 161 213 387 469 561 656 876 978 1054 1331 3003 3100 3519", "structure_Å": "C1 0.00 0.00 1.68; H2 -0.71 0.75 2.07; H3 0.40 -0.67 2.46; O4 1.47 1.13 1.57; H5 1.33 1.87 2.20; Si(s) -0.31 -0.69 -0.05; Si(s) 1.95 1.69 -0.10"}}, "run_times": ["a search for a fragment's poses with the learned potential PET-MAD (101 atoms): 190 s on 16 vCPUs (AMD EPYC).", "a search for a step's saddles with the learned potential PET-MAD (101 atoms): 1,235 s on 16 vCPUs (AMD EPYC).", "rev-vdW-DF2 search for a saddle and its ends in our DFT code, with the learned potential PET-MAD choosing the steps (101 atoms): 1,095 s on 16 vCPUs (AMD EPYC).", "rev-vdW-DF2 relaxation of a slab in our DFT code (96 atoms): 43 s on 16 vCPUs (AMD EPYC).", "rev-vdW-DF2 single point on a slab in our DFT code, with a search for lower electronic states, 3 runs (96 to 101 atoms): 25 to 541 s each on 16 vCPUs (AMD EPYC, Intel Xeon).", "r²SCAN+rVV10 single point on a slab in our DFT code, with a search for lower electronic states, 2 runs (96 to 101 atoms): 137 to 809 s each on 16 vCPUs (AMD EPYC, Intel Xeon).", "optB88-vdW single point on a slab in our DFT code, with a search for lower electronic states, 2 runs (96 to 101 atoms): 42 to 96 s each on 16 vCPUs (AMD EPYC, Intel Xeon).", "RPBE single point on a slab in our DFT code, with a search for lower electronic states, 2 runs (96 to 101 atoms): 25 to 140 s each on 16 vCPUs (AMD EPYC, Intel Xeon).", "searches for saddles and their ends with a learned potential, and not DFT (101 atoms): 32 s on one shared H100.", "rev-vdW-DF2 force constants of an adsorbate by finite differences in our DFT code (101 atoms): 703 s on 16 vCPUs (AMD EPYC)."]}